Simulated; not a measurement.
{"formula": "Ba3SrCu4", "space_group": "P3m1", "property": "orbital make-up of the electronic states", "method": {"name": "r²SCAN+rVV10, with Löwdin's projections of the states", "program": "our DFT code", "known_error": "In our tests on 61 crystals, our DFT code and VASP agreed within 0.05 eV on a centre and 1 point on a share nine times in ten, but another choice of orbitals often changes a share by 10 to 60% of itself, and typically moves a centre by 0.1 eV, or by 0.3 for an early metal's d and 0.7 for a metal's p."}, "notes": ["Our DFT code projects the states on free atoms' orbitals, made orthogonal by Löwdin's method, and our own script averages over energy, so counts and shares are approximate.", "A shell's centre is the mean energy of the middle 80% of its filled states, over all its element's atoms, and its marks are the means around their 10% and 90% points. Its count includes its share of the bonds, so a formally empty shell has one too.", "Energies are from the Fermi level, and states are counted down to −12 eV, or −17 for Ba 5p. A shell may have gaps between its marks, so its centre is a mean and needn't be a level. Weight in a distant band can pull a mark far out, and the centre too.", "Densities of states are of both spins, and are converged to about 5%, except beside narrow peaks and in dips. Those at the Fermi level are averaged over about 0.1 eV, so beside a steep edge they take in its tail.", "The rest of the states lies in shells that aren't named, such as most elements' outer s, or in no orbital, as between the atoms. Most metals' empty p shells aren't projected on, so their neighbours' counts and shares take in part of that weight.", "The empty d shells of Ba and Sr are projected on for the shares, and not for the counts.", "The d shells of Ba and Sr are wide enough to take in part of the neighbours' states, so their weight at the Fermi level can be too high.", "These states are calculated without spin–orbit coupling, which would split Ba 5p."], "structure": {"cell": {"a": 4.385, "c": 16.179}, "sites": [["Ba", "1a", 0, 0, 0], ["Ba", "1a", 0, 0, 0.2568], ["Ba", "1b", "1/3", "2/3", 0.5119], ["Sr", "1b", "1/3", "2/3", 0.7596], ["Cu", "1a", 0, 0, 0.6415], ["Cu", "1b", "1/3", "2/3", 0.1282], ["Cu", "1c", "2/3", "1/3", 0.1283], ["Cu", "1c", "2/3", "1/3", 0.6413]], "relaxed_in": "r²SCAN+rVV10", "starting_structure": "a calculated one from the Open Quantum Materials Database"}, "values": {"filled_shells": {"Ba 5p": {"electrons_per_atom": 6.0, "centre_eV": -14.27, "lower_mark_eV": -14.5, "upper_mark_eV": -14.1}, "Cu 3d": {"electrons_per_atom": 9.9, "centre_eV": -3.03, "lower_mark_eV": -3.6, "upper_mark_eV": -2.3}}, "states_at_the_fermi_level_per_eV_per_atom": 0.52, "mean_states_per_eV_per_atom_in_ranges_from_the_fermi_level": {"−1.5 to 0 eV": 0.48, "−0.3 to 0 eV": 0.52, "0 to 0.3 eV": 0.85, "0 to 1.5 eV": 1.16}, "shares_at_the_fermi_level_percent": {"Ba 5d": 52, "Sr 4d": 11, "Cu 3d": 5, "the rest": 33}, "states_at_the_fermi_level_per_eV_per_atom_of_its_element": {"Ba 5d": 0.72, "Sr 4d": 0.44, "Cu 3d": 0.047}}, "ground_state": {"method": "r²SCAN+rVV10", "program": "our DFT code", "energy_above_hull_meV_per_atom": 6, "magnetic_order": "none"}, "notes_on_the_results": {"notes": ["Within 1.5 eV of the Fermi level the density of states, per eV and atom and averaged over about 0.1 eV, is highest (1.72) at +1.35 eV. Within 1.5 eV of the Fermi level it is lowest (0.21) at −0.90 eV."]}, "run_times": {"this_property": ["Our DFT code, r²SCAN+rVV10 single point with density of states, 2 runs (8 atoms, 243 k-points, 1,156-point k-mesh for the density of states): 36 to 46 s each on 16 vCPUs (AMD EPYC).", "Of these, the runs added for the analysis of the shells (methods run: r²SCAN+rVV10) used 12 vCPU-minutes.", "Of these, the runs added for the analysis of the Fermi level (methods run: r²SCAN+rVV10) used 9.6 vCPU-minutes.", "A calculation may also rest on runs that weren't added for it."]}}